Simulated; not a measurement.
{"formula": "HfZrCoSi2", "space_group": "C2/m", "property": "electric field gradients and quadrupole couplings", "method": {"name": "r²SCAN", "program": "dft", "known_error": "In our tests on 74 crystals, none a known magnet or with a U, 83 quadrupole couplings lay typically 10% from the measured ones, but small ones can be far off, and in four salts with nearly degenerate d orbitals Fe's Mössbauer splittings were mostly 1.6 to 3 times too large."}, "notes": ["The gradients are for atoms at rest. Vzz is the tensor's principal value of largest size. A coupling is the size of eQVzz/h, for the isotope's tabulated quadrupole moment Q (Stone, IAEA, INDC(NDS)-0833, 2021). A site's number counts its element's sites in the structure's order.", "Spin–orbit coupling is left out, which can move the gradients at and beside Hf. In our tests it moved some heavy elements' by next to nothing, and Bi's in Bi₂Se₃ by over half.", "The gradients are those of the magnetic state, whose order, uneven filling of the orbitals or slight distortion can give a site a gradient or an asymmetry that the structure's symmetry forbids. Where it makes a site's atoms differ, the largest is given. An NQR line leaves out the hyperfine field of that order, which would split it.", "The remaining notes are on the crystal's structure and ground state.", "r²SCAN can give a metal moments that are too large, or that the real one lacks, and can choose the wrong order."], "caution": "Some of these results are doubtful; see the notes after them.", "structure": {"cell": {"a": 9.787, "b": 3.893, "c": 9.379, "beta": 118.4}, "sites": [["Hf", "4i", 0.0004, 0, 0.1734], ["Zr", "4i", 0.1872, 0, 0.6005], ["Co", "4i", 0.2744, 0, 0.1258], ["Si", "4i", 0.3563, 0, 0.9304], ["Si", "4i", 0.488, 0, 0.6247]], "relaxed_in": "r²SCAN", "starting_structure": "a calculated one from the Open Quantum Materials Database"}, "values": {"sites": {"Hf": {"Vzz_1e21_V_per_m2": 6.66, "asymmetry": 0.11, "isotope": "177Hf", "quadrupole_coupling_size_MHz": 543, "highest_NQR_line_MHz": 116}, "Zr": {"Vzz_1e21_V_per_m2": 4.42, "asymmetry": 0.68, "isotope": "91Zr", "quadrupole_coupling_size_MHz": 18.8, "highest_NQR_line_MHz": 5.25}, "Co": {"Vzz_1e21_V_per_m2": 4.5, "asymmetry": 0.49, "Vzz_axis": "at 89° to its shortest bond (to Si)", "isotope": "59Co", "quadrupole_coupling_size_MHz": 45.7, "highest_NQR_line_MHz": 9.55}, "Si1": {"Vzz_1e21_V_per_m2": 2.51, "asymmetry": 0.71}, "Si2": {"Vzz_1e21_V_per_m2": 2.57, "asymmetry": 0.3}}}, "ground_state": {"method": "r²SCAN", "program": "dft", "energy_above_hull_meV_per_atom": 0, "magnetic_order": "antiferromagnetic"}, "notes_on_the_results": {"notes": ["By Löwdin's projections, Co's d orbitals hold 7.96 electrons, and dxy + dx²−y² − (dxz + dyz)/2 − dz² is +0.09, with z along the axis of Vzz. These counts move charge from anions to cations, so they compare only between sites with like neighbours, and to about 0.03 electron. A positive imbalance makes Vzz more positive, but uneven p orbitals, which aren't counted, often outweigh it.", "At Hf, Zr, Si1 and Si2, a coarser mesh of k-points may change the gradient by up to a quarter, or by 0.04 × 10²¹ V/m² where it is small."]}, "run_times": {"this_property": ["r²SCAN single point with electric field gradients, 2 runs (20 atoms, spin-polarised): 1.9 min (270 k-points) and 4.0 min (600 k-points) on 16 vCPUs (AMD EPYC).", "r²SCAN single point (20 atoms, 270 k-points, spin-polarised): 2.2 min on 16 vCPUs (AMD EPYC).", "Together these used 2.2 vCPU-hours."]}}